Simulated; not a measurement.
{"formula": "Sr5Mn5O13", "space_group": "P4/m", "property": "vacancy", "of": {"defect": "O vacancy", "site": ["O", "1c", 0.5, 0.5, 0], "charge": 0}, "method": {"name": "r²SCAN+U (U = 1.7 eV on Mn) supercell, relaxed in a fixed cell", "program": "dft", "known_error": ""}, "notes": ["It is in an antiferromagnetic supercell of 138 atoms that repeats every 12.2 Å.", "With a U, the energy of elemental O has a shift that is fitted to measured formation enthalpies.", "In the compound the chemical potential of O is at most its element's, and wherever it is lower, the vacancy costs less by as much.", "Only the neutral defect was calculated, though in a crystal with a gap a charged one may cost less.", "An element's sites are numbered in the order in which the structure lists them.", "The remaining notes are on the crystal's structure and ground state.", "In our tests on oxides, the gap in r²SCAN with a U missed measured ones by 0.5 eV on average, and was about as often too wide as too narrow.", "r²SCAN+U can choose the wrong magnetic order, or give one to a crystal that really has none."], "values": {"formation_energy_with_its_atom_put_in_its_element_eV": 2.23, "element_as": "O₂'s fitted energy", "change_of_net_moment_muB": 0.0}, "structure": {"cell": {"a": 8.622, "c": 3.812}, "sites": [["Sr", "1a", 0, 0, 0], ["Sr", "4j", 0.2177, 0.3846, 0], ["Mn", "1d", 0.5, 0.5, 0.5], ["Mn", "4k", 0.0985, 0.6942, 0.5], ["O", "1c", 0.5, 0.5, 0], ["O", "4j", 0.0877, 0.6677, 0], ["O", "4k", 0.0981, 0.2136, 0.5], ["O", "4k", 0.2901, 0.5728, 0.5]], "relaxed_in": "r²SCAN+U (U = 1.7 eV on Mn)", "starting_structure": "a measured one from the Crystallography Open Database"}, "ground_state": {"method": "r²SCAN+U", "program": "dft", "energy_above_hull_meV_per_atom": 4, "magnetic_order": "antiferromagnetic"}, "notes_on_the_results": {"notes": ["Of the sites that DFT relaxed, the cheapest is O1.", "Relaxing moves the nearest atoms: 2 Mn by 0.03 Å outwards.", "The crystal's gap in r²SCAN+U is 1.11 eV, and the vacancy leaves no level deep in it, and no free electrons or holes. Its filled levels lie in the valence band or near it, so any electrons that it frees lie that low, which doesn't rule out a deep donor.", "Taken as a simple anion's, the vacancy frees two electrons. A U can hold them on single atoms, so relaxations were started with them on chosen atoms, and with none chosen. In the lowest, they go mainly to 2 Mn at 1.9 Å from the empty site. The moment within those atoms' spheres is 3.2 μB, against 2.6 in the crystal. Every start ended in that state. Other placements may be lower.", "A learned potential (PET-OMat) gave DFT its first guesses, and found no other low minimum by pushing the atoms around this vacancy. Also relaxed: O4, 0.89 eV higher (its largest move is O's 0.18 Å and its highest filled level lies about 0.7 eV above the valence band); another O4, 0.96 eV higher (its largest move is O's 0.19 Å and its highest filled level lies about 0.8 eV above the valence band). Further sites were relaxed only with that potential, which puts O3, another O3, O2 and another O2 higher, though it can misrank them."]}, "run_times": {"this_property": ["The learned potential PET-OMat, relaxations of a supercell with a vacancy (137 atoms, 7 defect positions): 56 s on 16 vCPUs (Intel Xeon).", "r²SCAN+U relaxation in a fixed cell, 11 runs (6 k-points, spin-polarised): from 1.9 min (137 atoms, 5 steps) to 19 min (137 atoms, 7 steps) on 16 vCPUs, summing to 57 min.", "r²SCAN+U single point, 3 runs (spin-polarised): from 36 s (46 atoms, 18 k-points) to 4.5 min (137 atoms, 12 k-points) on 16 vCPUs (Intel Xeon), summing to 5.9 min.", "Together these used 17 vCPU-hours.", "Its runs, timed or not, include those on the perfect crystal, but not any shared ones behind its element's energy."]}}